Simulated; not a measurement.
{"fragment": "CH3CH2CC", "formula": "C4H5", "face": "CoSi₂(110)", "about": "Part of a network of reactions for the thermal atomic layer deposition of CoSi2 on itself. The slab was cut from the crystal at rev-vdW-DF2's lattice (a = 5.349 Å), and is 7.6 Å thick, with its lowest 60% of atoms held and Co and Si outermost. In rev-vdW-DF2 its surface energy is 16% above that of the lowest face that was tried, (111), at chemical potentials midway between those of the film's equilibria with its two neighbouring solids. In rev-vdW-DF2's tests of this slab with Cl, CO and an adatom, a finer k-mesh than the energies' moved an energy of adsorption by up to 0.03 eV (1.8%), a wider cell (where the site was the same) by 0.02 eV (1.3%), and more held layers by 0.03 eV (1.8%), where the percentages are of those energies' mean size.", "method": "Plane-wave PAW DFT. rev-vdW-DF2 made the structures and vibrations, from starts that learned potentials proposed, and r²SCAN+rVV10, optB88-vdW and RPBE are single points on those structures. optB88-vdW is close kin to rev-vdW-DF2, so their agreement shows little, and RPBE has no dispersion, so it binds large fragments too weakly. A star marks what is adsorbed. Each fragment is alone in its cell on a clean face, where a film that grows is crowded and rough. Energies are electronic, with no zero-point energy unless they say so. The slab is Co30Si60, with its lowest 54 atoms held, in a cell of 1.21 nm² by 25 Å, with a dipole correction. Its k-mesh is 2×2 shifted for structures and 3×3 shifted for energies, which are extrapolated from a Gaussian smearing of 0.2 eV. Each energy had a search for lower electronic states. rev-vdW-DF2's also tested for a magnet, and the other methods have spin only where it found one. Free molecules and solids were relaxed in rev-vdW-DF2 too, in cells and meshes of their own, and each method has one cutoff for them and the slab. Atoms count as bonded within 1.22 times the sum of their covalent radii plus 0.1 Å, and hollows of different stacking aren't told apart. Wavenumbers are with the slab held still, so by the reduced mass the stretch of a bond to one of its atoms is too low, by up to about half where that atom is much the lighter.", "search": "The learned potential PET-MAD relaxed 112 starts, which were made by docking it at random sites. It then tried 64 changes to the lowest. Another learned potential relaxed 144 more starts. DFT relaxed 5 of the proposed structures.", "known_errors": ["Against 9 binding energies of H, O and small molecules on Ru, Rh and Ir, derived from measurements, the mean absolute error was 0.33 eV (29% of the mean size) in rev-vdW-DF2, 0.49 (43%) in r²SCAN+rVV10, 0.33 (29%) in optB88-vdW and 0.29 (25%) in RPBE. In rev-vdW-DF2, all of them were too strong. RPBE's error is mostly that of NH₃ and two alkanes, which it binds too weakly or not at all. In rev-vdW-DF2, 7 differences between them of over 0.2 eV (0.61 on average) were 25% off, and 100% had the right sign. So rev-vdW-DF2 missed our pass mark (0.2 eV and 25%, with differences under 50% off and 85% right in sign). Trends between faces are barely tested. No measured case had a halogen, a precursor or a large ligand, or was on Mo or a compound.", "A random 75 early fragments were searched again, about three times as hard and from another seed. In rev-vdW-DF2 that found a state over 0.1 eV lower (3% of a mean formation energy) in 6 of them, by at most 0.8 eV. The larger ones among them had had about 50 to 65 starts on PET-MAD, where later ones have 112."], "formation_energy_eV": {"reaction": "4 CH4(g) → CH3CH2CC* + 5.5 H2(g)", "rev-vdW-DF2": 4.04, "r²SCAN+rVV10": 4.36, "optB88-vdW": 4.02, "RPBE": 5.18, "range": "1.16 eV, 26% of their mean size (0.34 eV without RPBE)", "signs": "agree"}, "in_rev-vdW-DF2": {"bonded": "C to 1 Co and 1 Si (×2)", "bonds_to_the_slab_Å": {"C1–Si(s)": [1.81], "C1–Co(s)": [1.91], "C2–Si(s)": [1.96], "C2–Co(s)": [2.17]}, "own_bonds_Å": {"C1–C2": 1.34, "C2–C3": 1.51, "C3–H4": 1.1, "C3–H5": 1.1, "C3–C6": 1.53, "C6–H7": 1.1, "C6–H8": 1.1, "C6–H9": 1.1}, "bader_charge_e": -1.44, "bader_charges_e": {"C1": -0.98, "C2": -0.59, "C3": 0.08, "H4": 0.01, "H5": 0.01, "C6": 0.03, "H7": 0.0, "H8": -0.0, "H9": 0.0}, "work_function_eV": {"clean": 5.09, "with_it": 4.69}, "d_band_centre_of_the_bonded_atoms_when_clean_eV": -1.17, "largest_move_of_a_slab_atom_Å": 0.15, "wavenumbers_cm-1": "31 65 147 192 260 272 349 409 517 601 780 862 1003 1042 1072 1239 1276 1358 1422 1440 1446 1505 2928 2939 2971 3006 3017", "structure_Å": "C1 0.00 0.00 1.12; C2 0.50 -1.17 1.54; C3 0.76 -1.65 2.95; H4 1.75 -2.14 2.97; H5 0.82 -0.77 3.62; C6 -0.32 -2.62 3.43; H7 -0.11 -2.94 4.47; H8 -0.34 -3.53 2.81; H9 -1.31 -2.16 3.40; Co(s) 1.58 -0.03 0.04; Si(s) -0.42 1.41 0.06; Si(s) 0.96 -2.33 0.02"}, "run_times": ["a search for a fragment's poses with the learned potential PET-MAD (99 atoms): 582 s on 16 vCPUs (Intel Xeon).", "relaxations with a learned potential, and not DFT (99 atoms): 30 s on one shared H100.", "rev-vdW-DF2 relaxation of a slab, 6 runs (90 to 99 atoms): 25 to 571 s each on 16 vCPUs (AMD EPYC, Intel Xeon).", "rev-vdW-DF2 single point on a slab, with a search for lower electronic states, 3 runs (90 to 99 atoms): 59 to 470 s each on 16 vCPUs (AMD EPYC, Intel Xeon).", "r²SCAN+rVV10 single point on a slab, with a search for lower electronic states, 2 runs (90 to 99 atoms): 132 to 195 s each on 16 vCPUs (AMD EPYC).", "optB88-vdW single point on a slab, with a search for lower electronic states, 2 runs (90 to 99 atoms): 122 to 154 s each on 16 vCPUs (Intel Xeon).", "RPBE single point on a slab, with a search for lower electronic states, 2 runs (90 to 99 atoms): 38 to 72 s each on 16 vCPUs (AMD EPYC, Intel Xeon).", "rev-vdW-DF2 force constants of an adsorbate by finite differences in the DFT code, 2 runs (99 atoms): 574 to 662 s each on 16 vCPUs (AMD EPYC)."]}